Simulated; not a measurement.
{"formula": "Y3Mg3Pt2Cu", "space_group": "P-62m", "property": "relaxed structure and formation energy", "method": {"name": "r²SCAN", "program": "dft", "known_error": "On alloys and other crystals with few anions or none in our tests, it missed measured formation enthalpies by 0.05 eV per atom and volumes by 1.5% on average. Its competing phases and elements may have used one too. Put on one zero, their energies agreed within 0.13 meV per atom in nine of ten, but about one magnetic run in fifty ended in another state."}, "notes": ["A learned potential took the relaxation's first steps, and DFT finished it. No distortion of lower symmetry was looked for, except any that an order of spins or orbitals brings, so the crystal may be unstable against one.", "The values with spin–orbit coupling rest on a further run, with no atom moved. All the others leave it out.", "The hull is built from a list of measured and predicted phases of these elements, in the same method. Most of those were relaxed by a learned potential and then loosely by DFT, which in a few left the potential's cell as it was.", "In our tests the cohesive energies of 22 transition metals missed by 0.4 eV per atom on average, and a compound carries its elements' errors in proportion.", "The states at the Fermi level are averaged over about 0.1 eV.", "The formation energy is relative to hcp Y (ferromagnetic in r²SCAN, unlike the real metal; the moments lower that metal by about 40 meV per Y atom), hcp Mg, fcc Pt and fcc Cu.", "Our list of phases has no other structure of this formula, so none was compared."], "structure": {"cell": {"a": 7.457, "c": 3.956}, "sites": [["Y", "3f", 0.4161, 0, 0], ["Mg", "3g", 0.7569, 0, 0.5], ["Pt", "2d", "1/3", "2/3", 0.5], ["Cu", "1a", 0, 0, 0]], "relaxed_in": "r²SCAN", "before_relaxation": {"source": "a calculated one from the Open Quantum Materials Database", "space_group": "P-62m", "cell": {"a": 7.468, "c": 3.994}, "sites": [["Y", "3f", 0.4154, 0, 0], ["Mg", "3g", 0.7545, 0, 0.5], ["Pt", "2d", "1/3", "2/3", 0.5], ["Cu", "1a", 0, 0, 0]]}}, "values": {"formation_energy_eV_per_atom": -0.747, "energy_above_hull_meV_per_atom": 0, "cohesive_energy_eV_per_atom": 4.39, "band_gap_eV": 0.0, "states_at_fermi_level_per_eV_per_atom": 0.75, "unenhanced_sommerfeld_coefficient_mJ_per_K2_per_mol_of_atoms": 1.78, "density_g_per_cm3": 6.91, "volume_Å3_per_atom": 21.17, "magnetic_order": "none", "formation_energy_with_spin_orbit_eV_per_atom": -0.738, "band_gap_with_spin_orbit_eV": 0.0, "states_at_fermi_level_with_spin_orbit_per_eV_per_atom": 0.73, "dimensions_of_bonding": 3, "is_polar": false, "nearest_neighbours_Å": {"Mg–Cu": 2.68, "Mg–Pt": 2.88, "Y–Pt": 2.99}, "neighbours": {"Y": "4 Pt at 2.99 Å, 1 Cu at 3.10 Å and 6 Mg (2 at 3.22 and 4 at 3.35 Å)", "Mg": "2 Cu at 2.68 Å, 2 Pt at 2.88 Å, 2 Mg at 3.14 Å and 6 Y (2 at 3.22 and 4 at 3.35 Å)", "Pt": "3 Mg at 2.88 Å and 6 Y at 2.99 Å", "Cu": "6 Mg at 2.68 Å and 3 Y at 3.10 Å"}, "shortest_distances_of_other_pairs_Å": {"Y–Y": 3.88, "Pt–Pt": 3.96, "Cu–Cu": 3.96}, "lowest_mixture_of_other_formulas": [{"formula": "YMgPt", "space_group": "Pnma", "share_of_atoms": 0.667, "formation_energy_eV_per_atom": -1.016, "structure_is_from": "our own calculations"}, {"formula": "Y2MgCu2", "space_group": "P4/mbm", "share_of_atoms": 0.212, "formation_energy_eV_per_atom": -0.232, "structure_is_from": "the Materials Project"}, {"formula": "Y5Mg13Cu5", "space_group": "Cmcm", "share_of_atoms": 0.122, "formation_energy_eV_per_atom": -0.157, "structure_is_from": "the Materials Project"}], "energy_above_that_mixture_meV_per_atom": -1}, "notes_on_the_results": {"notes": ["The relaxed crystal is itself among the listed phases, one from OQMD.", "No lower state came from starting with parallel or opposed spins."]}, "run_times": {"relaxation_and_ground_state": ["The learned potential PET-MAD, first guess at the structure, which DFT may not use (9 atoms): 15 s on 4 vCPUs (Intel Xeon).", "r²SCAN single point, 13 runs: from 10 s (9 atoms, 225 k-points, light settings) to 43 s (9 atoms, 225 k-points, spin-polarised, light settings) on 4 vCPUs (AMD EPYC), summing to 5.4 min.", "r²SCAN single point, 6 runs (spin-polarised, light settings): from 15 s (9 atoms, 225 k-points) to 35 s (18 atoms, 180 k-points) on 16 vCPUs (AMD EPYC), summing to 2.6 min.", "r²SCAN relaxation (9 atoms, 250 k-points, 5 steps): 26 s on 4 vCPUs (AMD EPYC).", "r²SCAN relaxation (9 atoms, 588 k-points, 6 steps): 16 s on 16 vCPUs (AMD EPYC).", "r²SCAN single point with band energies (9 atoms, 270 k-points, bands at 128 k-points): 13 s on 16 vCPUs (AMD EPYC).", "r²SCAN single point with density of states (9 atoms, 128 k-points, 1,024-point k-mesh for the density of states): 23 s on 4 vCPUs (AMD EPYC).", "r²SCAN+SOC single point with density of states (9 atoms, 128 k-points, 1,024-point k-mesh for the density of states): 32 s on 16 vCPUs (AMD EPYC).", "Together these used 84 vCPU-minutes."]}}